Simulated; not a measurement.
{"step": "Ru(Me-amd)2(CO)2* → Ru(CH3NC(CH3)NCH2)(Me-amd)(CO)2* + H*", "abbreviations": {"Me-amd": "N,N'-dimethylacetamidinate, C4H9N2"}, "face": "Ru(10-11)", "about": "Part of a network of reactions for the thermal atomic layer deposition of Ru on itself. The slab was cut from the crystal at rev-vdW-DF2's lattice (a = 2.711, c = 4.276 Å), and is 6.5 Å thick, with its lowest 50% of atoms held. In rev-vdW-DF2 its surface energy is 10% above that of the lowest face that was tried, (0001). In rev-vdW-DF2's tests of this slab with Cl, CO and an adatom, a finer k-mesh than the energies' moved an energy of adsorption by up to 0.02 eV (1.0%), a wider cell (where the site was the same) by 0.008 eV (0.4%), and more held layers by 0.09 eV (4.8%), where the percentages are of those energies' mean size.", "method": "Plane-wave PAW DFT in our DFT code. rev-vdW-DF2 made the structures and vibrations, from starts that learned potentials proposed, and r²SCAN+rVV10, optB88-vdW and RPBE are single points on those structures. optB88-vdW is close kin to rev-vdW-DF2, so their agreement shows little, and RPBE has no dispersion, so it binds large fragments too weakly. A star marks what is adsorbed. Each fragment is alone in its cell on a clean face, where a film that grows is crowded and rough. Energies are electronic, with no zero-point energy unless they say so. The slab is Ru96, with its lowest 48 atoms held, in a cell of 1.59 nm² by 25 Å, with a dipole correction. Its k-mesh is 2×2 shifted for structures and 2×2 shifted for energies, which are extrapolated from a Gaussian smearing of 0.2 eV. Each energy had a search for lower electronic states. rev-vdW-DF2's also tested for a magnet, and the other methods have spin only where it found one. Wavenumbers are with the slab held still, so by the reduced mass the stretch of a bond to one of its atoms is too low, by up to about half where that atom is much the lighter. Reactants and products are each at their lowest found, and apart, from runs that aren't among those timed here. For a metal complex that any cycle doses, a whole silane, H2, O2, O3 and N2O, that is only among the forms in which it lands from the gas. Free molecules and solids were relaxed in rev-vdW-DF2 too, in cells and meshes of their own, and each method has one cutoff for them and the slab. Atoms count as bonded within 1.22 times the sum of their covalent radii plus 0.1 Å, and hollows of different stacking aren't told apart.", "search": "The learned potential PET-MAD began 18 scans and 40 guesses with the bonds half made, and refined the lowest, which it also tried at 24 other places. Another learned potential climbed from 32 copies of the lowest tops. DFT tried 4 of the lowest paths, and a lower one may exist. Moves between sites and conformers are taken to be faster than the step. One calculator jumped between all these structures, which is the likely cause of any warning on its trajectory's energy.", "known_errors": ["Against 15 barriers of small molecules on Ru, Rh, Ir and NiAl, derived from measurements (three are those of functionals that match molecular beams, one of them RPBE), the mean absolute error was 0.41 eV (46% of the mean size) in rev-vdW-DF2, 0.50 (55%) in r²SCAN+rVV10, 0.35 (39%) in optB88-vdW and 0.16 (18%) in RPBE. On average rev-vdW-DF2 put the 7 from the gas 0.56 eV (77%) too low, the 5 splittings on the surface 0.29 eV (31%) too low and the 3 recombinations 0.28 eV (22%) too high. In rev-vdW-DF2, 29 differences between them of over 0.2 eV (0.87 on average) were 58% off, and 86% had the right sign. So rev-vdW-DF2 missed our pass mark (0.2 eV and 25%, with differences under 50% off and 85% right in sign). RPBE met it. Trends between faces are barely tested. No measured case had a halogen, a precursor or a large ligand, or was on Mo or a silicide.", "In all 26 whole reactions that were checked against tabulated enthalpies (of metal halides, carbonyls and RuO₄), all four methods put the way from the gaseous precursor to the film too far uphill, by a mean 1.6 to 1.9 eV a molecule (47% to 57% of the mean size). Their spread doesn't show this error, and how it's shared among the steps is unknown.", "A random 162 steps were searched again on PET-MAD alone, about three times as hard and from another seed. In rev-vdW-DF2 its top was over 0.1 eV lower (about 14% of a typical barrier) in 24, and that much higher in 11. Only 10 of the lower ones were converged saddles that lead to the products, and those were at most 0.5 eV lower.", "As a test of the program alone, VASP made r²SCAN+rVV10 single points on the same structures for 1099 steps of smaller fragments without spin. Its barriers differed from our DFT code's by a mean 0.004 eV (0.6% of their mean size), and by at most 0.03."], "outcome": "The top is a saddle that was converged on DFT's forces, with a negative curvature along its mode. DFT relaxations from its two sides gave the structures before and after it. Those could stop at 0.05 eV/Å, so either may be a shelf and no true minimum.", "top_above_the_reactants_eV": {"rev-vdW-DF2": 0.35, "r²SCAN+rVV10": 0.3, "optB88-vdW": 0.53, "RPBE": 0.69, "range": "0.39 eV, 83% of their mean size (0.23 eV without RPBE)"}, "top_above_the_free_molecule_eV": {"rev-vdW-DF2": -5.02, "r²SCAN+rVV10": -5.86, "optB88-vdW": -4.68, "RPBE": -0.61, "range": "5.25 eV, 130% of their mean size (1.18 eV without RPBE)", "signs": "agree"}, "reaction_energy_eV": {"rev-vdW-DF2": -0.61, "r²SCAN+rVV10": -0.7, "optB88-vdW": -0.41, "RPBE": -0.25, "range": "0.45 eV, 91% of their mean size (0.29 eV without RPBE)", "signs": "agree"}, "rates": {"about": "By transition-state theory, at kT/h over the highest in free energy of the top and the two sides, with no tunnelling, diffusion or count of equivalent paths. Where two fragments meet, a constant is per site, and is to be multiplied by both coverages. The adsorbate's atoms vibrate harmonically on a rigid slab, with imaginary modes and those under 50 cm⁻¹ raised to that, which understates the entropy of what is loosely bound.", "°C": [200, 300, 400], "forward": {"rev-vdW-DF2_zero_point_change_to_the_top_eV": -0.11, "rev-vdW-DF2_prefactor_over_the_top_at_300_°C_per_s": "7.0e+11", "log10_rate_constant_per_s": {"rev-vdW-DF2": [9.3, 9.7, 10.1], "r²SCAN+rVV10": [9.8, 10.2, 10.4], "optB88-vdW": [7.4, 8.2, 8.7], "RPBE": [5.6, 6.7, 7.5], "range": [4.2, 3.5, 2.9], "range_without_RPBE": [2.4, 2.0, 1.7]}}, "backward": {"rev-vdW-DF2_zero_point_change_to_the_top_eV": 0.03, "rev-vdW-DF2_prefactor_over_the_top_at_300_°C_per_s": "8.0e+12", "log10_rate_constant_per_s": {"rev-vdW-DF2": [2.3, 4.2, 5.5], "r²SCAN+rVV10": [1.9, 3.8, 5.2], "optB88-vdW": [2.5, 4.4, 5.6], "RPBE": [2.6, 4.4, 5.7], "range": [0.7, 0.6, 0.5], "range_without_RPBE": [0.6, 0.6, 0.4]}}, "from_the_gas": {"about": "Of an ideal gas that is trapped at every collision, and then either leaves or takes this step, on 15 sites a nm².", "collisions_per_site_and_s_at_10_Pa": [4500.0, 4100.0, 3700.0], "log10_chance_per_collision": {"rev-vdW-DF2": [0.0, 0.0, 0.0], "r²SCAN+rVV10": [0.0, 0.0, 0.0], "optB88-vdW": [0.0, 0.0, 0.0], "RPBE": [-5.1, -6.5, -7.4], "range": [5.1, 6.5, 7.4], "range_without_RPBE": [0.0, 0.0, 0.0]}}}, "in_rev-vdW-DF2": {"apart": {"Ru(Me-amd)2(CO)2*": "Ru to 4 Ru; N to 1 Ru (×3); C to 1 Ru (×2); N to 2 Ru", "Ru(CH3NC(CH3)NCH2)(Me-amd)(CO)2*": "Ru to 4 Ru; C to 1 Ru (×4); N to 1 Ru (×2); N to 2 Ru (×2)", "H*": "H to 3 Ru"}, "along_the_path": {"before": {"eV_against_the_top_on_the_structures_mesh": -0.34, "parting_C2–H4_Å": 1.14, "bonded": "Ru to 4 Ru; N to 1 Ru (×2); C to 1 Ru (×2); N to 2 Ru (×2); C to 2 Ru; O to 1 Ru"}, "top": {"eV_against_the_top_on_the_structures_mesh": 0.0, "parting_C2–H4_Å": 1.51, "bonded": "Ru to 4 Ru; C to 1 Ru (×3); H to 1 Ru; N to 1 Ru (×2); N to 2 Ru (×2); C to 2 Ru; O to 1 Ru"}, "after": {"eV_against_the_top_on_the_structures_mesh": -0.85, "parting_C2–H4_Å": 3.27, "bonded": "Ru to 4 Ru; C to 1 Ru (×4); H to 2 Ru; N to 1 Ru (×2); N to 2 Ru (×2)"}}, "at_the_top": {"bonds_to_the_slab_Å": {"Ru1–Ru(s)": [2.71, 2.79, 2.93, 3.02], "C2–Ru(s)": [2.27], "H4–Ru(s)": [1.68], "N6–Ru(s)": [2.11], "C7–Ru(s)": [2.2], "N12–Ru(s)": [2.05, 2.18], "N21–Ru(s)": [2.09, 2.24], "C22–Ru(s)": [2.18], "N27–Ru(s)": [2.1], "C32–Ru(s)": [2.02, 2.41], "O33–Ru(s)": [2.33]}, "own_bonds_Å": {"Ru1–N6": 2.15, "C2–N6": 1.45, "N6–C7": 1.46, "C7–C8": 1.53, "C7–N12": 1.46, "N12–C13": 1.48, "C17–N21": 1.48, "N21–C22": 1.44, "C22–C23": 1.52, "Ru1–N27": 2.07, "C22–N27": 1.41, "N27–C28": 1.47, "Ru1–C32": 1.95, "C32–O33": 1.26, "Ru1–C34": 1.87, "C34–O35": 1.17}, "bader_charge_e": -1.51, "bader_charges_e": {"Ru1": 0.74, "C2": 0.19, "N6": -0.95, "C7": 0.48, "C8": 0.01, "N12": -0.97, "C13": 0.3, "C17": 0.3, "N21": -0.96, "C22": 0.58, "C23": 0.01, "N27": -0.99, "C28": 0.31, "C32": 0.46, "O33": -1.1, "C34": 0.85, "O35": -1.12}, "work_function_eV": {"clean": 5.2, "with_it": 4.33}, "d_band_centre_of_the_bonded_atoms_when_clean_eV": -1.38, "largest_move_of_a_slab_atom_Å": 0.29, "wavenumbers_cm-1": "948i 49 58 69 98 103 126 130 141 154 157 176 195 205 224 228 237 242 253 269 278 300 315 339 342 351 359 366 378 382 399 419 431 444 461 468 477 486 504 511 543 553 564 597 601 649 707 740 802 867 901 987 988 999 1001 1030 1045 1055 1069 1074 1074 1080 1108 1119 1148 1163 1186 1191 1254 1339 1344 1372 1377 1380 1384 1399 1402 1406 1414 1421 1425 1428 1434 1446 1454 1464 1874 1914 2894 2897 2899 2903 2915 2956 2962 2977 2986 2996 3005 3007 3029 3031 3031 3053 3095", "structure_Å": "Ru1 0.00 0.00 2.02; C2 3.16 0.05 2.16; H3 3.59 0.44 3.09; H4 4.48 0.50 1.58; H5 2.96 -1.02 2.30; N6 1.98 0.78 1.76; C7 2.18 2.23 1.73; C8 3.12 2.79 2.80; H9 4.15 2.42 2.66; H10 2.78 2.53 3.82; H11 3.18 3.88 2.70; N12 0.90 2.92 1.63; C13 0.46 3.59 2.87; H14 0.19 2.84 3.64; H15 -0.41 4.22 2.64; H16 1.24 4.26 3.27; C17 -2.67 3.20 2.64; H18 -3.76 3.32 2.77; H19 -2.29 4.16 2.26; H20 -2.21 2.96 3.61; N21 -2.37 2.14 1.65; C22 -2.92 0.85 1.99; C23 -4.25 0.85 2.73; H24 -4.78 -0.10 2.62; H25 -4.91 1.64 2.34; H26 -4.08 1.03 3.81; N27 -2.05 -0.23 2.21; C28 -2.54 -1.38 3.00; H29 -3.55 -1.70 2.67; H30 -2.57 -1.11 4.07; H31 -1.85 -2.22 2.85; C32 0.54 -1.82 1.57; O33 1.29 -2.70 2.04; C34 0.35 -0.08 3.86; O35 0.63 -0.15 4.99; Ru(s) -0.30 -1.79 -0.27; Ru(s) 1.45 0.37 -0.24; Ru(s) -0.60 2.09 0.29; Ru(s) -2.35 -0.14 0.14; Ru(s) 4.05 -0.10 0.07; Ru(s) 3.13 2.44 -0.23; Ru(s) 1.16 4.19 0.04; Ru(s) -3.14 2.41 -0.27; Ru(s) 2.33 -2.22 0.01"}}, "notes": ["Whatever has over nine atoms other than H is in a wider cell than the rest. Each energy is taken against its own cell's clean slab."], "run_times": ["a search for a fragment's poses with the learned potential PET-MAD (131 atoms): 1,609 s on 16 vCPUs (AMD EPYC).", "a search for a step's saddles with the learned potential PET-MAD (131 atoms): 1,009 s on 16 vCPUs (AMD EPYC).", "rev-vdW-DF2 search for a saddle and its ends in our DFT code, with the learned potential PET-MAD choosing the steps, 2 runs (131 atoms): 929 to 7,994 s each on 16 vCPUs (AMD EPYC, Intel Xeon).", "rev-vdW-DF2 relaxation of a slab in our DFT code (96 atoms): 107 s on 16 vCPUs (Intel Xeon).", "rev-vdW-DF2 single point on a slab in our DFT code, with a search for lower electronic states, 3 runs (96 to 131 atoms): 45 to 2,402 s each on 16 vCPUs (AMD EPYC, Intel Xeon).", "r²SCAN+rVV10 single point on a slab in our DFT code, with a search for lower electronic states, 2 runs (96 to 131 atoms): 422 to 563 s each on 16 vCPUs (Intel Xeon).", "optB88-vdW single point on a slab in our DFT code, with a search for lower electronic states, 2 runs (96 to 131 atoms): 58 to 68 s each on 16 vCPUs (AMD EPYC).", "RPBE single point on a slab in our DFT code, with a search for lower electronic states, 2 runs (96 to 131 atoms): 39 to 51 s each on 16 vCPUs (AMD EPYC, Intel Xeon).", "searches for saddles and their ends with a learned potential, and not DFT (131 atoms): 19 s on one shared H100.", "rev-vdW-DF2 force constants of an adsorbate by finite differences in our DFT code, 6 runs (131 atoms): 1,190 to 3,004 s each on 16 vCPUs (AMD EPYC, Intel Xeon)."]}